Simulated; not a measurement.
{"formula": "CsPrS2", "space_group": "R-3m", "property": "orbital make-up of the electronic states", "method": {"name": "r²SCAN+rVV10, with Löwdin's projections of the states", "program": "our DFT code", "known_error": "In our tests on 61 crystals, our DFT code and VASP agreed within 0.05 eV on a centre and 1 point on a share nine times in ten, but another choice of orbitals often changes a share by 10 to 60% of itself, and typically moves a centre by 0.1 eV, or by 0.3 for an early metal's d and 0.7 for a metal's p."}, "notes": ["Our DFT code projects the states on free atoms' orbitals, made orthogonal by Löwdin's method, and our own script averages over energy, so counts and shares are approximate.", "A shell's centre is the mean energy of the middle 80% of its filled states, over all its element's atoms, and its marks are the means around their 10% and 90% points. Its count includes its share of the bonds, so a formally empty shell has one too.", "Energies are from the valence-band top, and states are counted down to −17 eV. A shell may have gaps between its marks, so its centre is a mean and needn't be a level. Weight in a distant band can pull a mark far out, and the centre too.", "The shares of the highest filled and the lowest empty state are means over any states that are degenerate with them. Those within 0.3 eV can differ, since a flatter band nearby can outweigh that state.", "The rest of the states lies in shells that aren't named, such as most elements' outer s, or in no orbital, as between the atoms. Most metals' empty p shells aren't projected on, so their neighbours' counts and shares take in part of that weight.", "The empty d shell of Cs isn't projected on, so the other atoms' shares take in part of that weight.", "The d shell of Pr is wide enough to take in part of the neighbours' states, so its weight in the filled states can be too high.", "These states are calculated without spin–orbit coupling, which would split Cs 5p.", "The remaining notes are on the crystal's structure and ground state.", "Pr is calculated as trivalent, with its 4f electrons held in the core, so their moment and levels are left out. Its PAW file is pslibrary's, regenerated with an added f projector that was set by agreement with VASP.", "The gap in r²SCAN+rVV10 is usually too narrow, but the 4f levels that are left out, above all Pr's and Tb's, can really lie inside a wide gap, and make the real one narrower still."], "structure": {"cell": {"a": 4.242, "c": 24.194}, "sites": [["Cs", "3a", 0, 0, 0], ["Pr", "3b", 0, 0, 0.5], ["S", "6c", 0, 0, 0.23]], "relaxed_in": "r²SCAN+rVV10", "starting_structure": "a calculated one from the Materials Project"}, "values": {"filled_shells": {"Cs 5p": {"electrons_per_atom": 6.0, "centre_eV": -7.71, "lower_mark_eV": -8.2, "upper_mark_eV": -7.5}, "Pr 5d": {"electrons_per_atom": 1.7, "centre_eV": null, "lower_mark_eV": null, "upper_mark_eV": -0.9}, "S 3p": {"electrons_per_atom": 4.9, "centre_eV": -1.13, "lower_mark_eV": -2.0, "upper_mark_eV": -0.3}}, "shares_within_0.3_eV_of_the_valence_band_top_percent": {"S 3p": 94, "Pr 5d": 2, "the rest": 4}, "shares_within_0.3_eV_of_the_conduction_band_bottom_percent": {"Pr 5d": 66, "S 3p": 7, "the rest": 26}, "shares_of_the_highest_filled_state_percent": {"S 3p": 98, "the rest": 2}, "shares_of_the_lowest_empty_state_percent": {"Pr 5d": 66, "S 3p": 6, "the rest": 28}}, "ground_state": {"method": "r²SCAN+rVV10", "program": "our DFT code", "energy_above_hull_meV_per_atom": 0, "magnetic_order_without_4f_moments": "none"}, "notes_on_the_results": {"notes": ["Part of Pr 5d lies far down, among the s bands, which pull its lower mark down to −10.3 eV, and can pull its centre too, which comes out at −2.33 eV, so neither is given as a value.", "The highest energy at which Cs 5p holds most of the states is −7.37 eV, and the next band begins 4.80 eV above that."]}, "run_times": {"this_property": ["Our DFT code, r²SCAN+rVV10 single point with density of states (4 atoms, 7×7×7 k-mesh, 15×15×15 k-mesh for the density of states): 8 s on 16 vCPUs (AMD EPYC)."]}}